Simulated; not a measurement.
{"formula": "Ge5Se6", "space_group": "C2/m", "property": "orbital make-up of the electronic states", "method": {"name": "r²SCAN, with Löwdin's projections of the states", "program": "our DFT code", "known_error": "In our tests on 61 crystals, our DFT code and VASP agreed within 0.05 eV on a centre and 1 point on a share nine times in ten, but another choice of orbitals often changes a share by 10 to 60% of itself, and typically moves a centre by 0.1 eV, or by 0.3 for an early metal's d and 0.7 for a metal's p."}, "notes": ["Our DFT code projects the states on free atoms' orbitals, made orthogonal by Löwdin's method, and our own script averages over energy, so counts and shares are approximate.", "A shell's centre is the mean energy of the middle 80% of its filled states, over all its element's atoms, and its marks are the means around their 10% and 90% points. Its count includes its share of the bonds, so a formally empty shell has one too.", "Energies are from the Fermi level, and states are counted down to −17 eV. A shell may have gaps between its marks, so its centre is a mean and needn't be a level. Weight in a distant band can pull a mark far out, and the centre too.", "Densities of states are of both spins, and are converged to about 5%, except beside narrow peaks and in dips. Those at the Fermi level are averaged over about 0.1 eV, so beside a steep edge they take in its tail.", "The rest of the states lies in shells that aren't named, such as most elements' outer s, or in no orbital, as between the atoms.", "These states are calculated without spin–orbit coupling, which would split Se 4p."], "values": {"filled_shells": {"Ge 4s": {"electrons_per_atom": 1.8, "centre_eV": -7.28, "lower_mark_eV": -11.5, "upper_mark_eV": -1.0}, "Ge 4p": {"electrons_per_atom": 2.0, "centre_eV": null, "lower_mark_eV": null, "upper_mark_eV": -1.5}, "Se 4p": {"electrons_per_atom": 4.3, "centre_eV": -3.18, "lower_mark_eV": -7.2, "upper_mark_eV": -0.9}}, "states_at_the_fermi_level_per_eV_per_atom": 0.38, "mean_states_per_eV_per_atom_in_ranges_from_the_fermi_level": {"−1.5 to 0 eV": 0.4, "−0.3 to 0 eV": 0.47, "0 to 0.3 eV": 0.4, "0 to 1.5 eV": 0.13}, "shares_at_the_fermi_level_percent": {"Se 4p": 60, "Ge 4s": 25, "Ge 4p": 11, "the rest": 4}, "states_at_the_fermi_level_per_eV_per_atom_of_its_element": {"Ge 4s": 0.21, "Ge 4p": 0.097, "Se 4p": 0.42}}, "structure": {"cell": {"a": 6.703, "b": 11.729, "c": 6.752, "beta": 109.16}, "sites": [["Ge", "2a", 0, 0, 0], ["Ge", "4g", 0, 0.3206, 0], ["Ge", "4h", 0, 0.1548, 0.5], ["Se", "4i", 0.2404, 0, 0.7431], ["Se", "8j", 0.2434, 0.1685, 0.2447]], "relaxed_in": "r²SCAN", "starting_structure": "a calculated one from the Alexandria database"}, "ground_state": {"method": "r²SCAN", "program": "our DFT code", "energy_above_hull_meV_per_atom": 113, "magnetic_order": "none"}, "notes_on_the_results": {"notes": ["Part of Ge 4p lies far down, among the s bands, which pull its lower mark down to −13.5 eV, and can pull its centre too, which comes out at −4.72 eV, so neither is given as a value.", "Within 1.5 eV of the Fermi level the density of states, per eV and atom and averaged over about 0.1 eV, is highest (0.60) at the lower end of that range. Unaveraged, it is under 0.002, as in a gap or a very light band, from about +0.72 to +1.17 eV."]}, "run_times": {"this_property": ["Our DFT code, r²SCAN single point with density of states (11 atoms, 294 k-points, 1,584-point k-mesh for the density of states): 61 s on 16 vCPUs (AMD EPYC)."]}}